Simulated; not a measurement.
{"formula": "Bi2Sn4Se7", "space_group": "C2/m", "property": "relaxed structure and formation energy", "method": {"name": "r²SCAN+rVV10", "program": "dft", "known_error": "On compounds with a large volume per atom in our tests, it missed measured formation enthalpies by 0.06 eV per atom and volumes by 1.7% on average. Its competing phases and elements may have used any of our builds. Put on one zero, their energies agreed within 0.13 meV per atom in nine of ten, but about one magnetic run in fifty ended in another state."}, "notes": ["A learned potential took the relaxation's first steps, and DFT finished it. No distortion of lower symmetry was looked for, except any that an order of spins or orbitals brings, so the crystal may be unstable against one.", "The values with spin–orbit coupling rest on a further run, with no atom moved. All the others leave it out. In our tests on four compounds of Pb, formation energies lay 0.12 eV per atom below measured enthalpies on average without the coupling, and 0.03 below with it.", "The hull is built from a list of measured and predicted phases of these elements, in the same method. Most of those were relaxed by a learned potential and then loosely by DFT, which in a few left the potential's cell as it was.", "Without spin–orbit coupling, which lowers free atoms of Tl, Pb, Bi and Po, the cohesive energy is too high.", "A label such as Sn1 counts that element's sites, in the structure's order.", "The formation energy is relative to rhombohedral Bi, grey Sn and trigonal Se.", "Our list of phases has no other structure of this formula, so none was compared.", "The relaxed crystal is itself among the listed phases, one from the Materials Project."], "caution": "Some of these results are doubtful; see the notes after them.", "values": {"formation_energy_eV_per_atom": -0.405, "energy_above_hull_meV_per_atom": 58, "cohesive_energy_eV_per_atom": 3.32, "band_gap_eV": 0.0, "states_at_fermi_level_per_eV_per_atom": 0.06, "unenhanced_sommerfeld_coefficient_mJ_per_K2_per_mol_of_atoms": 0.14, "density_g_per_cm3": 6.49, "volume_Å3_per_atom": 28.45, "magnetic_order": "none", "formation_energy_with_spin_orbit_eV_per_atom": -0.37, "band_gap_with_spin_orbit_eV": 0.0, "states_at_fermi_level_with_spin_orbit_per_eV_per_atom": 0.08, "dimensions_of_bonding": 3, "is_polar": false, "nearest_neighbours_Å": {"Sn–Se": 2.81, "Bi–Se": 2.91}, "neighbours": {"Bi": "6 Se at 2.91 to 2.97 Å [BiSe₆ octahedron]", "Sn1 and Sn2": "6 Se at 2.81 to 3.22 Å [SnSe₆ octahedron, uneven bonds, angles 86 to 94°]", "Se1": "2 Sn at 2.83 Å and 2 Bi at 2.94 Å", "Se2": "5 Sn at 2.90 to 3.15 Å and 1 Bi at 2.95 Å", "Se3": "2 Sn at 2.87 and 3.22 Å and 3 Bi (1 at 2.93 and 2 at 2.97 Å)", "Se4": "4 Sn (1 at 2.81, 2 at 2.98 and 1 at 3.10 Å) and 1 Bi at 2.91 Å"}, "lowest_mixture_of_other_formulas": [{"formula": "SnSe", "space_group": "Pnma", "share_of_atoms": 0.615, "formation_energy_eV_per_atom": -0.478, "structure_is_from": "the Materials Project"}, {"formula": "Bi2Se3", "space_group": "R-3m", "share_of_atoms": 0.385, "formation_energy_eV_per_atom": -0.439, "structure_is_from": "the Materials Project"}], "energy_above_that_mixture_meV_per_atom": 58}, "measured": ["Measured on Sn4Bi2Se7 (cubic, Fm-3m): density 6.581 g/cm³ (calculated from X-ray cell)."], "structure": {"cell": {"a": 13.391, "b": 5.937, "c": 9.414, "beta": 98.72}, "sites": [["Bi", "4i", 0.2109, 0, 0.1452], ["Sn", "4i", 0.0744, 0, 0.7337], ["Sn", "4i", 0.3586, 0, 0.5577], ["Se", "2a", 0, 0, 0], ["Se", "4i", 0.1475, 0, 0.4314], ["Se", "4i", 0.2819, 0, 0.8661], ["Se", "4i", 0.4202, 0, 0.2858]], "relaxed_in": "r²SCAN+rVV10", "before_relaxation": {"source": "a calculated one from the Materials Project", "space_group": "C2/m", "cell": {"a": 13.588, "b": 6.013, "c": 9.503, "beta": 99.2}, "sites": [["Bi", "4i", 0.2121, 0, 0.1448], ["Sn", "4i", 0.074, 0, 0.7336], ["Sn", "4i", 0.3583, 0, 0.5609], ["Se", "2a", 0, 0, 0], ["Se", "4i", 0.1475, 0, 0.429], ["Se", "4i", 0.2806, 0, 0.8657], ["Se", "4i", 0.4192, 0, 0.289]]}}, "notes_on_the_results": {"notes": ["The states at the Fermi level are averaged over about 0.1 eV. Its bands overlap so little that this average may be what gives it most of them, so they and the Sommerfeld coefficient are only rough.", "Through its 6 Se, Bi shares edges with 2 Bi and 7 Sn, and corners with 3 Bi (Bi–Se–Bi 174 to 180°) and 3 Sn. Through its 6 Se, Sn1 shares edges with 4 Bi and 6 Sn, and corners with 1 Bi and 4 Sn (Sn–Se–Sn 172 to 180°). Through its 6 Se, Sn2 shares edges with 3 Bi and 8 Sn, and corners with 2 Bi and 3 Sn (Sn–Se–Sn 175°).", "No moments survive from a start with parallel spins.", "It has no gap, as the valence and conduction bands overlap, by at least 0.19 eV.", "With spin–orbit coupling it has no gap, as the valence and conduction bands overlap by at least 0.12 eV. Without it there is none, as they overlap by at least 0.19 eV. The two overlaps come from different k-points, so a change in them needn't all be the coupling's.", "Its bands, in r²SCAN+rVV10, touch or overlap only slightly, and that functional can close a real gap."]}, "run_times": {"relaxation_and_ground_state": ["The learned potential PET-MAD, first guess at the structure, which DFT may not use (13 atoms): 12 s on 4 vCPUs (Intel Xeon).", "r²SCAN+rVV10 single point, 3 runs (13 atoms, 30 k-points): from 13 s (light settings) to 23 s (spin-polarised) on 4 vCPUs (AMD EPYC), summing to 56 s.", "r²SCAN+rVV10 single point, 2 runs (13 atoms): 10 s (108 k-points) and 17 s (240 k-points) on 16 vCPUs (AMD EPYC).", "r²SCAN+rVV10 relaxation (13 atoms, 50 k-points, 6 steps): 14 s on 16 vCPUs (AMD EPYC).", "r²SCAN+rVV10 single point with band energies, 2 runs (13 atoms, 120 k-points): 17 s (bands at 37 k-points) and 64 s (bands at 164 k-points) on 16 vCPUs.", "r²SCAN+rVV10 single point with density of states (13 atoms, 60 k-points, 480-point k-mesh for the density of states): 27 s on 16 vCPUs (AMD EPYC).", "r²SCAN+rVV10+SOC single point with density of states (13 atoms, 60 k-points, 480-point k-mesh for the density of states): 6.8 min on 16 vCPUs (AMD EPYC).", "r²SCAN+rVV10+SOC single point with band energies (13 atoms, 60 k-points, bands at 12 k-points): 28 s on 16 vCPUs (AMD EPYC).", "Together these used 2.7 vCPU-hours."]}}